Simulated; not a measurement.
{"formula": "Fe3SnN", "space_group": "Pm-3m", "property": "electric field gradients and quadrupole couplings", "method": {"name": "r²SCAN", "program": "dft", "known_error": "In our tests on 74 crystals, none a known magnet or with a U, 83 quadrupole couplings lay typically 10% from the measured ones, but small ones can be far off, and in four salts with nearly degenerate d orbitals Fe's Mössbauer splittings were mostly 1.6 to 3 times too large."}, "notes": ["The gradients are for atoms at rest. Vzz is the tensor's principal value of largest size.", "Spin–orbit coupling is left out, which can move the gradients at and beside Sn. In our tests it moved some heavy elements' by next to nothing, and Bi's in Bi₂Se₃ by over half.", "The gradients are those of the magnetic state, whose order, uneven filling of the orbitals or slight distortion can give a site a gradient or an asymmetry that the structure's symmetry forbids. Where it makes a site's atoms differ, the largest is given.", "The remaining notes are on the crystal's structure and ground state.", "r²SCAN can give a metal moments that are too large, or that the real one lacks, and can choose the wrong order."], "values": {"sites": {"Fe": {"Vzz_1e21_V_per_m2": -4.58, "asymmetry": 0.0, "Vzz_axis": "along ⟨100⟩ (towards a neighbouring N)"}, "Sn": {"Vzz_1e21_V_per_m2": 0.0}, "N": {"Vzz_1e21_V_per_m2": 0.0}}}, "structure": {"cell": {"a": 3.914}, "sites": [["Fe", "3c", 0, 0.5, 0.5], ["Sn", "1a", 0, 0, 0], ["N", "1b", 0.5, 0.5, 0.5]], "relaxed_in": "r²SCAN", "starting_structure": "a calculated one from the Open Quantum Materials Database"}, "ground_state": {"method": "r²SCAN", "program": "dft", "energy_above_hull_meV_per_atom": 152, "magnetic_order": "ferromagnetic"}, "notes_on_the_results": {"notes": ["Among the atoms of Fe, Vzz lies along 3 different directions.", "By Löwdin's projections, Fe's d orbitals hold 6.79 electrons, and dxy + dx²−y² − (dxz + dyz)/2 − dz² is +0.22, with z along the axis of Vzz. These counts move charge from anions to cations, so they compare only between sites with like neighbours, and to about 0.03 electron. A positive imbalance makes Vzz more positive, but uneven p orbitals, which aren't counted, often outweigh it."]}, "run_times": {"this_property": ["r²SCAN single point with electric field gradients, 2 runs (5 atoms, spin-polarised): 35 s (3,456 k-points) and 50 s (6,912 k-points) on 4 vCPUs (AMD EPYC).", "r²SCAN single point (5 atoms, 2,048 k-points, spin-polarised): 26 s on 4 vCPUs (AMD EPYC).", "Together these used 7.4 vCPU-minutes."]}}